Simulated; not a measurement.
{"formula": "Li3TaO4", "space_group": "C2/c", "property": "lattice thermal conductivity", "of": {"temperature_K": 600}, "method": {"name": "the phonons' Boltzmann equation with three-phonon, four-phonon and isotope scattering, and wave-like tunnelling between branches, on forces from r²SCAN", "program": "The DFT code, phono3py 4.13 and FourPhonon 1.3, with our own scripts for the force constants", "known_error": "In our tests near 300 K, some in PBEsol, crystals that were too anharmonic for this method or had imaginary modes came out at 0.3 to 4 times the measured value."}, "notes": ["Wavevectors q are in the reciprocal axes of the conventional cell.", "The values leave out spin–orbit coupling.", "The remaining notes are on the crystal's structure and ground state.", "In a wide-gap oxide of Ti, V, Nb, Ta, Mo or W, the gap in r²SCAN is typically 0 to 15% below the measured edge of absorption, by our tests."], "caution": "Some of these results are doubtful; see the notes after them.", "values": {"conductivity_W_per_m_K": null}, "structure": {"cell": {"a": 8.478, "b": 8.494, "c": 9.28, "beta": 117.06}, "sites": [["Li", "8f", 0.0413, 0.1023, 0.1251], ["Li", "8f", 0.1809, 0.3767, 0.3637], ["Li", "8f", 0.1869, 0.1186, 0.8862], ["Ta", "8f", 0.0796, 0.3583, 0.6248], ["O", "8f", 0.0578, 0.3904, 0.1126], ["O", "8f", 0.0606, 0.1372, 0.6179], ["O", "8f", 0.1657, 0.3762, 0.8625], ["O", "8f", 0.1956, 0.1249, 0.3678]], "relaxed_in": "r²SCAN", "starting_structure": "a measured one from the Crystallography Open Database"}, "ground_state": {"method": "r²SCAN", "program": "dft", "energy_above_hull_meV_per_atom": 0, "magnetic_order": "none"}, "notes_on_the_results": {"notes": ["The conductivity isn't settled, since at 600 K the calculated widths of its phonons are on average 11.3% of their frequencies, and we trust this perturbation theory only up to 8%. Without four-phonon scattering, whose calculated rates are unsure once they are so high, the mean width would be 6.4%. The fitted force constants give no imaginary phonon.", "The solution itself came to 1.87 W/(m K), as a mean over directions. That and the figures below may be far off, and count as no values. In our tests, crystals that were too anharmonic mostly came out at 0.4 to 0.9 times their measured conductivities, but CuI at 4 times. The force constants were fitted to the forces in 70 randomly displaced supercells, with Born charges found by perturbation theory with r²SCAN.", "By direction, the solution came to 1.81 W/(m K) along a, 1.82 along b and 1.96 along c.", "The heat capacity is 4.11 MJ/(m³ K). In displacements as large as classical thermal motion's, the cubic forces are 22% of the harmonic ones. The strongest bonds set that figure, which says little of a loosely held atom. Over all the modes, most of which carry little heat, the phonons' widths are on average 11.3% of their frequencies, and would be 6.4% without four-phonon scattering. Four-phonon collisions make 13% of the scattering of those that carry the heat.", "Half of the heat is carried by phonons below 54 cm⁻¹, and nine tenths below 254, in a spectrum that reaches 829. Half is carried by free paths of over 11 nm, in modes that hold 0.27% of the heat capacity. Half is carried by phonons that are faster than 3.3 km/s, and half by those that live longer than 3.3 ps. These medians follow whichever modes still carry the heat, so more scattering can raise them.", "By frequency, in steps of 100 cm⁻¹ from zero, the shares of the heat are 84, 5, 2, 2, 2 and 2%, with 4% above 600. By branch, counted from the lowest at each wavevector, the first 6 carry 22, 39, 18, 3, 2 and 1%, and the other 90 together 15%.", "These are the 8 modes with the largest shares of the heat on this mesh of 150 wavevectors, each with its number of equivalent wavevectors, its frequency, speed and lifetime, and their joint share: branch 2 at q = (0, 1/5, 0), ×2, 30 cm⁻¹, 3.6 km/s, 20 ps, 6.8%; branch 2 at q = (1/5, 0, 0), ×2, 33 cm⁻¹, 3.6 km/s, 12 ps, 4.8%; branch 2 at q = (1/5, 0, −1/3), ×2, 47 cm⁻¹, 3.7 km/s, 7.5 ps, 4.5%; branch 3 at q = (1/5, 1/5, 0), ×4, 66 cm⁻¹, 4.9 km/s, 3.4 ps, 4.3%; branch 3 at q = (1/5, 0, 0), ×2, 47 cm⁻¹, 5.1 km/s, 5.1 ps, 4.1%; branch 1 at q = (0, 1/5, 0), ×2, 29 cm⁻¹, 3.6 km/s, 12 ps, 4.0%; branch 2 at q = (0, 0, 1/3), ×2, 51 cm⁻¹, 3.6 km/s, 7.4 ps, 3.8%; branch 2 at q = (1/5, 1/5, 0), ×4, 40 cm⁻¹, 3.6 km/s, 5.4 ps, 3.7%. The modes nearest Γ also stand for the longer waves that the mesh misses, so their shares, and those of the lowest frequencies, depend on the mesh.", "It would be 9% higher without four-phonon scattering, the same with one isotope of each element, and the same by relaxation times. Tunnelling between modes gives 47% of it, or 0.88 W/(m K), which is left out of the shares of the heat above. Tunnelling isn't calculated again for any figure in grains, with one isotope or without four-phonon scattering. Our own correction for the longest sound waves, which phono3py's mesh samples poorly, gives 11% of the conductivity. In grains of 100 nm, whose walls scatter every phonon, it is 1.71 W/(m K), or 91% as much.", "At 600 K its phonons are strongly damped. Heat then also shifts their frequencies, which is left out, and can change the value by a third or more.", "A separate calculation of its harmonic spectrum, by frozen waves, found no imaginary mode at its own wavevectors."]}, "run_times": {"this_property": ["Drawing of randomly displaced supercells: 4 s on 4 vCPUs (AMD EPYC).", "r²SCAN single point, 74 runs: from 7 s (128 atoms, 2 k-points) to 31 s (160 atoms, 4 k-points) on 16 vCPUs, summing to 16 min.", "r²SCAN DFPT permittivity and Born charges with their ground state (32 atoms, 32 k-points, further k-points of its own for the field's response): 11 s on 16 vCPUs (AMD EPYC).", "phono3py and FourPhonon, phonon Boltzmann transport with three-phonon scattering and randomly sampled four-phonon processes, after a fit of force constants to given forces (32 atoms, 150 three-phonon q-points): 10 min on 16 vCPUs (AMD EPYC).", "Together these used 6.9 vCPU-hours."]}}